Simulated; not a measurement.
{"formula": "CaTiF6", "space_group": "Fm-3m", "property": "electronic permittivity and Born charges", "method": {"name": "HSE06 perturbation theory, with the ions held, on the structure from r²SCAN", "program": "dft", "known_error": "In our tests of HSE06 on 19 crystals without moments, the electronic permittivity was typically 2% from the measured one, and at worst 35% too low."}, "notes": ["The indices and the reflectance, at normal incidence, hold well below the gap and above the vibrations, and the polarisability is by Clausius and Mossotti's relation.", "Tensors have x along a and y in the plane of a and b, and a Born tensor is that of the atom at its site's listed position, with a row for each direction of the field.", "The structure's stability wasn't tested in HSE06.", "The remaining notes are on the crystal's structure and ground state.", "A measured crystal that otherwise matches it is reported with a distortion to a lower symmetry, which the calculated one lacks.", "The gap of a halide in r²SCAN is typically 25 to 35% too narrow, by our tests."], "structure": {"cell": {"a": 8.241}, "sites": [["Ca", "4a", 0, 0, 0], ["Ti", "4b", 0.5, 0.5, 0.5], ["F", "24e", 0.2731, 0, 0]], "relaxed_in": "r²SCAN", "starting_structure": "a measured one from the Crystallography Open Database"}, "values": {"electronic_permittivity": 1.97, "refractive_index": 1.4, "principal_refractive_indices": [1.403, 1.403, 1.403], "birefringence": 0.0, "reflectance_below_the_gap": 0.028, "electronic_polarisability_Å3_per_formula_unit": 8.14, "electronic_permittivity_tensor": [[1.97, 0, 0], [0, 1.97, 0], [0, 0, 1.97]], "born_charges_e": [{"site": "Ca", "mean": 2.68}, {"site": "Ti", "mean": 4.48}, {"site": "F", "mean": -1.19, "tensor": [[-2.38, 0, 0], [0, -0.6, 0], [0, 0, -0.6]]}]}, "ground_state": {"method": "r²SCAN", "program": "dft", "energy_above_hull_meV_per_atom": 0, "magnetic_order": "none"}, "notes_on_the_results": {"notes": ["The remaining notes are on the crystal's structure and ground state.", "The crystal's relaxation began in space group R-3m with 8 atoms in the primitive cell, and ended within 0.03 Å of the higher symmetry of space group Fm-3m."]}, "run_times": {"this_property": ["HSE06 single point (8 atoms, 16 k-points): 7 s on 16 vCPUs (AMD EPYC).", "HSE06 DFPT permittivity and Born charges with their ground state (8 atoms, 16 k-points, 32-point k-mesh for the field's response in a reduced basis, 2×2×2 k-mesh for the exact exchange in that response): 5.1 min on 16 vCPUs (AMD EPYC).", "Together these used 84 vCPU-minutes."]}}